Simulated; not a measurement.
{"formula": "Zr2TiAg2", "space_group": "Cmmm", "property": "optical response and colour of a metal", "method": {"name": "r²SCAN", "program": "dft", "known_error": "In our tests on 21 metals, its reflectance near 633 nm missed the measured one by 4 percentage points in the median, but by 19 to 28 in copper, TiN and AuAl₂, and in an earlier test by 38 in VN."}, "notes": ["The spectrum is that of independent particles, without local fields or spin–orbit coupling. The free electrons' damping isn't calculated, but taken as 0.1 eV. The transitions between bands are smeared by 0.1 eV, and their lifetimes, which would smooth peaks and dips, are left out.", "A reflectance is a flat surface's at normal incidence, and the colour is that of its mirror reflection in daylight. They and ε are means over polarisations. The film is free-standing and has that mean ε, and the sunlight is AM1.5G. The sphere is far smaller than the wavelength, and a value for a range is a mean over photon energy. The dip is the lowest clear local minimum from 390 to 750 nm, and its place is only rough.", "r²SCAN puts the filled d bands of Ag too high, so any transitions from them begin too low, in a true metal by some tenths of an eV.", "The lowest plasmon is taken as the first energy at which ε₁ rises through zero with an ε₂ under 2, or under 5 if that zero is sharp. The strongest peak of energy loss can lie far higher. Over 8 eV ε₁ often grazes zero, so the plasmon can be many eV wide, and another zero could have counted. Its energy hasn't been tested against measurement."], "structure": {"cell": {"a": 3.057, "b": 21.749, "c": 3.033}, "sites": [["Zr", "4i", 0, 0.096, 0], ["Ti", "2c", 0.5, 0, 0.5], ["Ag", "4j", 0, 0.304, 0.5]], "relaxed_in": "r²SCAN", "starting_structure": "a calculated one from the Alexandria database"}, "values": {"unscreened_plasma_energy_of_free_electrons_eV": 3.17, "least_unscreened_plasma_energy_over_polarisations_eV": 2.98, "polarisation_of_plasmon_and_onset": "along a", "lowest_plasmon_eV": 12.49, "interband_onset_eV": null, "reflectance_percent": {"450 nm": 64, "550 nm": 64, "633 nm": 62, "650 nm": 61}, "permittivity_at_633_nm": {"ε1": -1.4, "ε2": 32}, "dip_in_reflectance": {"wavelength_nm": 680, "reflectance_percent": 60}, "interband_ε2": {"0.5 eV": 58, "0.75 eV": 38, "1 eV": 37, "1.25 eV": 41, "1.5 eV": 39, "2 eV": 32, "3 eV": 12, "5 eV": 7.1}, "plasmonic_quality_−ε1/ε2_at_633_nm": 0.04, "colour_CIELAB": {"L*": 84, "a*": 0, "b*": 0, "C*": 0}, "sunlight_absorbed_by_an_opaque_piece_percent": 37, "daylight_through_a_10_nm_film_percent": 16, "width_of_hyperbolic_range_eV": 0.0, "absorption_of_a_small_sphere_in_water_um2_per_um3": {"400 to 700 nm": 13, "700 to 1350 nm": 3.7}, "mean_interband_ε2_from_800_to_2500_nm": 41}, "ground_state": {"method": "r²SCAN", "program": "dft", "energy_above_hull_meV_per_atom": 107, "magnetic_order": "none"}, "notes_on_the_results": {"notes": ["The free electrons' plasma energy is 3.17 eV (3.4 along a, 3.0 along b and 3.1 along c). The plasmon is given for light polarised along a, where the crystal conducts best. That polarisation's ε₁ first rises through zero at 0.90 eV, but with an ε₂ of 27 that is too damped to count as a plasmon. The lowest zero that is sharp, or has little loss, is the plasmon at 12.49 eV.", "For light polarised along a, the ε₂ of the transitions between bands is already over 1 at 0.3 eV, the lowest energy that is looked at, so no onset is given. A clear window, in which it stays under 1 just above the plasmon, is looked for only where the plasmon lies under 5 eV.", "At 633 nm, by axis, ε is −2.0 + 33i along a, −3.5 + 28i along b and 1.3 + 35i along c.", "The absorption of a small sphere of it in water has no strong, clear peak between 0.5 and 5 eV, but rises to 77 μm² per μm³ by 5 eV. The sphere's plasmon needs ε₁ near −3.5 and a small ε₂.", "From 1.33 eV to 1.98 eV, ε₁ is negative for one polarisation and positive for another, and that is the widest of several such stretches. But to count as hyperbolic it has to be larger in size than ε₂ in both, and no such range is 0.05 eV wide. Within that stretch it comes nearest at 1.43 eV, where ε is 8.6 + 38i along a, −12 + 52i along b and 7.5 + 38i along c."]}, "run_times": {"this_property": ["r²SCAN single point with independent-particle optics (5 atoms, 630 k-points, 315-point k-mesh for the optics, 83 bands, k·p interpolation between the k-points): 75 s on 4 vCPUs (Intel Xeon)."]}}